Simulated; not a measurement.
{"formula": "YSF", "space_group": "P4/nmm", "property": "vacancy", "of": {"defect": "Y vacancy", "charge": 0}, "method": {"name": "r²SCAN supercell, relaxed in a fixed cell", "program": "dft", "known_error": "In 25 pure metals the vacancy's energy was 0.3 eV from the measured one on average and up to 1.1 eV off, and five vacancies other than O's in compounds with a gap were 0.2 to 1.1 eV too low; no alloy or metallic compound was checked, and of magnetic compounds only two oxides, whose O vacancies were 0.3 and 0.9 eV too high."}, "notes": ["It is in a supercell of 60 atoms that repeats every 10.9 Å.", "In the compound the chemical potential of Y is at most its element's, and wherever it is lower, the vacancy costs less by as much.", "Only the neutral defect was calculated, though in a crystal with a gap a charged one may cost less.", "The remaining notes are on the crystal's structure and ground state.", "The gap in r²SCAN is typically 20 to 30% too narrow, by our tests."], "caution": "Some of these results are doubtful; see the notes after them.", "values": {"formation_energy_with_its_atom_put_in_its_element_eV": 9.47, "the_same_with_no_atom_moved_eV": 11.34, "element_as": "hcp Y (space group P6_3/mmc, ferromagnetic in r²SCAN, unlike the real metal; the moments lower that metal by about 40 meV per Y atom)", "change_of_net_moment_muB": 1.0}, "structure": {"origin_choice": 2, "cell": {"a": 3.777, "c": 6.822}, "sites": [["Y", "2c", 0.25, 0.25, 0.227], ["S", "2c", 0.25, 0.25, 0.6457], ["F", "2a", 0.75, 0.25, 0]], "relaxed_in": "r²SCAN", "starting_structure": "a calculated one from the Materials Project"}, "ground_state": {"method": "r²SCAN", "program": "dft", "energy_above_hull_meV_per_atom": 0, "magnetic_order": "none"}, "notes_on_the_results": {"notes": ["Relaxing moves the nearest atoms: 4 F by 0.13 to 0.27 Å outwards; 5 S by between 0.71 Å inwards and 0.33 Å outwards. The distances that shorten by 0.4 Å or more, to under 3.6 Å, are 1 S–S from 3.33 to 2.09 Å and 1 S–S from 3.33 to 2.84 Å.", "The crystal's gap in r²SCAN is 1.77 eV, and the vacancy leaves 1.0 empty states in it, about 0.6 eV above the valence band.", "Many real oxides, nitrides and halides trap a hole on one or two anions beside a cation's vacancy, and a functional without exact exchange tends to spread it. So such a vacancy's empty levels may lie much deeper in the gap, and nothing here shows that it is a shallow acceptor.", "One Y lies 6.7 Å away, about as far as the supercell reaches, yet its bond to one F, which is 4.5 Å from the defect, goes from 2.44 to 2.68 Å. So the distortion may be that of the defect and its copies together, and a lone one's may differ. A learned potential (PET-OMat) gave DFT its first guess. It also pushed the atoms around this vacancy to look for other minima, and the lowest that it reached in that way led DFT to the form that counts. Such a search can miss a still lower one. Seven further starting structures for DFT had a new bond between two of the vacancy's anions, or one anion moved into the empty site. Those gave no clearly lower form. Also relaxed: the same site from a starting structure with an anion in the empty site, 0.14 eV higher (its largest move is S's 0.64 Å and its shortest new contact is S–S at 2.11 Å); the same site from a starting structure with bonded anions, 0.54 eV higher (its largest move is S's 2.04 Å, its shortest new contact is S–S at 2.07 Å and its highest filled level lies about 0.8 eV above the valence band); the same site from its first guess, 0.68 eV higher (its largest move is F's 0.19 Å).", "The remaining notes are on the crystal's structure and ground state.", "Only estimates put some other structures of this formula higher, so one may still be lower. They rest partly on a stored DFT result in the DFT code's r²SCAN, and partly on a structure that a learned potential relaxed, and DFT didn't."]}, "run_times": {"this_property": ["The learned potential PET-OMat, relaxations of a supercell with a vacancy (59 atoms, 1 defect position): 32 s on 16 vCPUs (AMD EPYC).", "r²SCAN relaxation in a fixed cell, 19 runs (2×2×2 k-mesh): from 13 s (59 atoms, 4 steps) to 3.8 min (59 atoms, spin-polarised, 11 steps) on 16 vCPUs, summing to 28 min.", "r²SCAN single point, 21 runs (59 atoms, spin-polarised): from 15 s to 86 s (both of those: 2×2×2 k-mesh) on 16 vCPUs, summing to 18 min.", "r²SCAN single point, 2 runs (6 atoms): 4 s (80 k-points) and 8 s (160 k-points) on 4 vCPUs (Intel Xeon).", "Together these used 13 vCPU-hours.", "Its runs, timed or not, include those on the perfect crystal, but not any shared ones behind its element's energy."]}}